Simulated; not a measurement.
{"formula": "BaMg2As2", "space_group": "P-3m1", "property": "core-level shift in X-ray photoemission", "of": {"line": "Mg 2p", "reference": "magnesium, in space group 194"}, "method": {"name": "r²SCAN without spin–orbit coupling, with a core electron taken out of one atom in a supercell of 45 atoms, and the valence electrons relaxed (ΔSCF). Our own script subtracts the reference crystal's result", "program": "VASP 6.6.1, with our DFT code and pydefect 0.10.1 for a charged supercell's images", "known_error": "In our tests on 31 lines of mostly covalent crystals with a gap and no oxygen or halogen, it missed the measured shifts by 0.3 eV on average, usually too high, and by about 0.9 in diamond, AlN and ZnS, while in ionic oxides most shifts were about 1 eV too high."}, "notes": ["The hole leaves the supercell charged. The screening part includes a correction of +0.25 eV for its periodic images, with the electrons' permittivity of 7.8 to 8.0 that our DFT code gives in r²SCAN.", "Counted from the valence band's top, as the known error's measurements of such crystals are too, a shift tells as much of that top as of the atom's charge. Counted from the Fermi level, as most spectra are, the line would lie higher by up to that top's real distance from the conduction band. The top is r²SCAN's, whose error differs between kinds of state, so a small shift between two crystals with unlike tops may be the functional's.", "A positive shift is a higher binding energy than the reference's. The initial-state part is from the level's depth in the ground state, and the screening part is positive where the hole is screened less well than in the reference. Satellites, vibrations and surfaces are left out.", "The level's depth is from the crystal's own cell, and the screening part from two runs of the supercell with the same settings, with the hole and without. There the hole's atom is a species of its own, and the others may have softer PAW files.", "The reference was calculated at its measured structure.", "The remaining notes are on the crystal's structure and ground state.", "The gap in r²SCAN+rVV10 is typically 20 to 30% too narrow, by our tests."], "values": {"binding_energy_from_the_valence_band_top_eV": 49.47, "binding_energy_shift_eV": -0.03, "initial_state_part_eV": -0.9, "screening_part_eV": 0.87, "counted_from": "the valence band's top", "reference_counted_from": "the Fermi level"}, "structure": {"cell": {"a": 4.47, "c": 7.724}, "sites": [["Ba", "1a", 0, 0, 0], ["Mg", "2d", "1/3", "2/3", 0.3772], ["As", "2d", "1/3", "2/3", 0.7265]], "relaxed_in": "r²SCAN+rVV10", "starting_structure": "a calculated one from the Materials Project"}, "ground_state": {"method": "r²SCAN+rVV10", "program": "our DFT code", "energy_above_hull_meV_per_atom": 0, "magnetic_order": "none"}, "run_times": {"this_property": ["Our DFT code, r²SCAN DFPT permittivity and Born charges with their ground state (5 atoms, 196 k-points, 196-point k-mesh for the density and further k-points of its own for the field's response): 18 s on 16 vCPUs (AMD EPYC).", "pydefect, image-charge correction: 1 s on 4 vCPUs (Intel Xeon).", "Its runs, timed or not, include those on its reference."]}}